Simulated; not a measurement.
{"formula": "Tl3TiCl6", "space_group": "P2_1/c", "property": "relaxed structure and formation energy", "method": {"name": "r²SCAN+U+rVV10 (U = 1.4 eV on Ti)", "program": "our DFT code", "known_error": "On oxides and halides with a U in our tests, it missed measured formation enthalpies by 0.03 eV per atom and volumes by 2% on average. Its competing phases and elements may have used any of our builds. Put on one zero, their energies agreed within 0.13 meV per atom in nine of ten, but about one magnetic run in fifty ended in another state."}, "notes": ["A learned potential took the relaxation's first steps, and DFT finished it. No distortion of lower symmetry was looked for, except any that an order of spins or orbitals brings, so the crystal may be unstable against one.", "The values with spin–orbit coupling rest on a further run, with no atom moved and the spins started along c. All the others leave it out. In our tests on six compounds, our DFT code and VASP differed by 0.01 eV per atom on average in the coupling's effect on the formation energy.", "The hull is built from a list of measured and predicted phases of these elements, in the same method. Most of those were relaxed by a learned potential and then loosely by DFT, which in a few left the potential's cell as it was.", "The energies of the metals with a U, and of O₂, F₂ and Cl₂, each have a shift that is fitted to measured formation enthalpies.", "A label such as Tl1 counts that element's sites, in the structure's order.", "The formation energy is relative to hcp Tl, Ti's fitted energy and Cl₂'s fitted energy.", "Our list of phases has no other structure of this formula, so none was compared.", "In our tests on five chlorides and bromides, the gap in r²SCAN with a U was up to 1.5 eV too narrow.", "r²SCAN+U+rVV10 can choose the wrong magnetic order, or give one to a crystal that really has none.", "A U can give moments to a compound with one d electron that really has none, as it does the metal SrVO₃, and VO₂, whose ions really pair."], "caution": "Some of these results are doubtful; see the notes after them.", "values": {"formation_energy_eV_per_atom": -1.469, "energy_above_hull_meV_per_atom": 9, "band_gap_eV": 1.68, "gap_is_direct": true, "least_direct_gap_eV": 1.68, "density_g_per_cm3": 5.11, "volume_Å3_per_atom": 28.37, "magnetic_order": "ferromagnetic", "kind_of_order_is_decided_in_this_method": false, "net_moment_μB_per_formula_unit": 1.0, "formation_energy_with_spin_orbit_eV_per_atom": -1.415, "band_gap_with_spin_orbit_eV": 1.65, "dimensions_of_bonding": 3, "is_polar": false, "nearest_neighbours_Å": {"Ti–Cl": 2.41, "Tl–Cl": 3.07}, "neighbours": {"Tl1": "6 Cl (2 at 3.08, 2 at 3.14 and 2 at 3.17 Å) [TlCl₆ octahedron, angles 78 to 102°]", "Tl2": "7 Cl at 3.07 to 3.46 Å [1 more Cl at 3.84 Å]", "Ti": "6 Cl (2 at 2.41, 2 at 2.45 and 2 at 2.46 Å) [TiCl₆ octahedron]", "Cl1": "1 Ti at 2.46 Å and 4 Tl (2 at 3.14, 1 at 3.24 and 1 at 3.46 Å)", "Cl2": "1 Ti at 2.41 Å and 3 Tl (1 at 3.17 and 2 at 3.31 Å)", "Cl3": "1 Ti at 2.45 Å and 3 Tl (1 at 3.07, 1 at 3.08 and 1 at 3.15 Å)"}, "shortest_distances_of_other_pairs_Å": {"Tl–Tl": 3.91}, "lowest_mixture_of_other_formulas": [{"formula": "Tl3Ti2Cl9", "space_group": "Cmc2_1", "share_of_atoms": 0.7, "formation_energy_eV_per_atom": -1.616, "structure_is_by_analogy": true}, {"formula": "TlCl", "space_group": "Pm-3m", "share_of_atoms": 0.3, "formation_energy_eV_per_atom": -1.158, "structure_is_from": "the Materials Project"}], "energy_above_that_mixture_meV_per_atom": 9}, "structure": {"cell": {"a": 6.846, "b": 8.075, "c": 11.793, "beta": 119.5}, "sites": [["Tl", "2a", 0, 0, 0], ["Tl", "4e", 0.1991, 0.0863, 0.7465], ["Ti", "2d", 0.5, 0, 0.5], ["Cl", "4e", 0.1613, 0.1493, 0.4654], ["Cl", "4e", 0.2987, 0.7411, 0.4359], ["Cl", "4e", 0.4044, 0.0567, 0.2739]], "relaxed_in": "r²SCAN+U+rVV10 (U = 1.4 eV on Ti)", "before_relaxation": {"source": "a calculated one from the Alexandria database", "space_group": "P2_1/c", "cell": {"a": 7.239, "b": 8.006, "c": 12.61, "beta": 122.58}, "sites": [["Tl", "2a", 0, 0, 0], ["Tl", "4e", 0.2124, 0.071, 0.7388], ["Ti", "2d", 0.5, 0, 0.5], ["Cl", "4e", 0.181, 0.1594, 0.4625], ["Cl", "4e", 0.2827, 0.7442, 0.4346], ["Cl", "4e", 0.3942, 0.0505, 0.2831]]}}, "notes_on_the_results": {"notes": ["The lowest orders that were compared lie within 1 meV per magnetic atom of each other, so in this method the crystal would order only below about 10 K, if at all, unless other pairs of spins couple more strongly.", "Through its 6 Cl, Tl1 shares faces with 2 Tl, edges with 2 Tl, and corners with 4 Tl (Tl–Cl–Tl 104 to 117°) and 6 Ti. Through its 7 Cl, Tl2 shares a face with 1 Tl, edges with 4 Tl and 3 Ti, and corners with 6 Tl and 1 Ti. Through its 6 Cl, Ti shares edges with 6 Tl, and corners with 8 Tl.", "The magnetic order is undecided, since the lowest states are too close to rank with confidence.", "The gap depends on the order: in r²SCAN+U+rVV10 and on the same k-points, another state, with opposed spins and no net moment, has a gap that is 0.08 eV wider.", "Occupations of the d shells' natural orbitals, out of 1 for each spin, with U = 1.4 eV on Ti: Ti, majority 0.99, 0.28, 0.22, 0.11, 0.10 and minority 0.24, 0.21, 0.09 × 2, 0.06.", "The electrons with a U may settle in several states, and this is the lowest that a search found in this cell.", "The band gap is direct, at the zone-boundary point k = (0.5, 0, 0). Both edges of the gap belong to the majority spin. Here k is in the reciprocal axes of the conventional cell."]}, "run_times": {"relaxation_and_ground_state": ["The learned potential PET-MAD, first guess at the structure, which DFT may not use (20 atoms): 16 s on 4 vCPUs (AMD EPYC).", "Our DFT code, r²SCAN+U+rVV10 single point, 18 runs (spin-polarised): from 14 s (20 atoms, 54 k-points, light settings) to 97 s (40 atoms, 24 k-points, light settings) on 16 vCPUs, summing to 11 min.", "Our DFT code, r²SCAN+U+rVV10 single point, 3 runs (20 atoms, light settings): from 30 s (24 k-points) to 47 s (12 k-points, spin-polarised) on 4 vCPUs (Intel Xeon), summing to 1.9 min.", "Our DFT code, r²SCAN+U+rVV10 search for the lowest filling of the orbitals, 2 runs (20 atoms, 6 k-points, spin-polarised, light settings): 1.7 to 15 min each on 4 vCPUs (Intel Xeon).", "Our DFT code, r²SCAN+U+rVV10 relaxation, 4 runs (spin-polarised): from 75 s to 2.6 min (both of those: 20 atoms, 72 k-points, 2 steps) on 16 vCPUs, summing to 6.8 min.", "Our DFT code, r²SCAN+U+rVV10 single point with band energies, 3 runs (20 atoms, spin-polarised): from 19 s (12 k-points, bands at 17 k-points) to 56 s (72 k-points, bands at 51 k-points) on 16 vCPUs (Intel Xeon), summing to 1.9 min.", "Our DFT code, r²SCAN+U+rVV10+SOC single point with band energies (20 atoms, 12 k-points, bands at 17 k-points): 48 s on 16 vCPUs (Intel Xeon).", "Together these used 6.7 vCPU-hours."]}}